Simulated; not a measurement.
{"material": "amorphous Si₅₁Al₃₈P₁₁ oxide", "nominal_atomic_percent": {"Al": 13.26, "O": 65.1, "P": 3.84, "Si": 17.8}, "how_its_cells_were_made": "The learned potential PET-MAD-S 1.6 cooled 6 melts of about 101 atoms (starting temperature 4100 to 4500 K) at 90 to 98 K/ps, with its pressure corrected to DFT's, to 45% of their starting temperature, and then to 300 K in a few ps. VASP, in r²SCAN+rVV10 without spin, then relaxed each glass's atoms and volume at 0 K. Springs kept the hot anions from pairing. So fast a quench leaves more disorder than a real glass has, and the composition may really crystallise or unmix.", "cell": "Number 1 of 6. One cell's values scatter about the glass's.", "atoms_in_the_cell": {"Al": 14, "O": 67, "P": 4, "Si": 18}, "structure": {"method": "A learned potential's quench, last relaxed in r²SCAN+rVV10 by our DFT code.", "cubic_cell_side_angstrom": 11.188, "positions_angstrom": {"Al": [[4.68, 3.9, 6.92], [11.07, 0.27, 11.06], [3.88, 8.47, 10.43], [8.35, 8.31, 8.86], [3.72, 9.29, 7.31], [4.75, 0.68, 5.74], [0.48, 5.65, 6.58], [3.24, 8.58, 2.14], [4.71, 7.94, 5.06], [7.36, 9.59, 6.43], [4.03, 1.27, 3.1], [5.96, 9.92, 3.69], [4.57, 0.09, 9.02], [1.85, 9.43, 4.78]], "O": [[5.29, 8.03, 0.29], [1.42, 5.42, 5.07], [1.17, 4.47, 7.6], [5.74, 5.21, 7.4], [6.01, 1.02, 8.85], [5.46, 2.28, 6.46], [4.05, 11.11, 7.24], [5.26, 0.34, 4.01], [10.05, 2.95, 8.52], [11.06, 0.07, 1.86], [2.21, 4.78, 0.16], [3.13, 0.32, 1.99], [10.0, 4.51, 3.77], [4.51, 5.15, 1.07], [3.19, 9.45, 0.55], [9.83, 2.35, 2.27], [3.23, 1.44, 4.75], [4.44, 2.72, 2.31], [1.6, 9.24, 2.93], [11.1, 4.32, 10.14], [0.82, 8.33, 5.66], [0.69, 1.83, 3.85], [5.83, 6.73, 9.39], [7.05, 6.24, 0.29], [9.57, 0.37, 3.98], [7.58, 10.0, 3.08], [8.4, 9.88, 8.04], [11.08, 9.06, 0.69], [10.17, 9.17, 3.22], [7.73, 4.72, 5.0], [4.05, 0.53, 10.6], [3.43, 9.25, 5.49], [7.58, 6.48, 2.95], [2.05, 8.98, 7.83], [1.55, 0.1, 10.98], [9.8, 7.9, 9.71], [7.85, 2.34, 7.57], [1.23, 10.95, 5.22], [10.18, 10.83, 9.72], [1.42, 2.11, 6.48], [3.05, 4.71, 3.27], [10.86, 9.44, 7.57], [8.7, 4.62, 1.44], [10.68, 1.99, 10.81], [9.99, 5.52, 6.19], [4.66, 7.7, 7.07], [1.23, 2.39, 9.09], [7.25, 7.73, 7.53], [3.72, 4.57, 5.62], [8.76, 9.5, 5.43], [4.34, 9.48, 9.07], [2.79, 7.01, 1.66], [7.36, 8.47, 10.28], [9.64, 2.96, 5.82], [6.65, 0.13, 6.46], [5.74, 4.67, 3.34], [3.3, 6.86, 10.29], [3.36, 6.85, 4.55], [9.94, 0.7, 7.23], [0.11, 4.43, 1.57], [6.02, 9.22, 5.32], [3.49, 3.16, 7.95], [5.98, 6.69, 5.03], [4.65, 8.83, 3.16], [0.35, 6.61, 0.0], [9.28, 7.24, 1.1], [0.49, 7.04, 7.68]], "P": [[2.89, 5.41, 4.66], [0.78, 8.44, 7.2], [11.08, 2.87, 9.65], [6.38, 7.38, 10.67]], "Si": [[4.46, 4.29, 2.46], [5.86, 6.78, 7.68], [9.94, 3.97, 2.27], [1.62, 1.3, 5.11], [3.25, 6.01, 0.48], [2.99, 11.13, 0.44], [6.55, 1.43, 7.43], [10.59, 1.2, 3.08], [1.92, 3.09, 7.7], [9.4, 2.21, 7.21], [6.74, 5.67, 4.12], [8.94, 10.02, 3.94], [0.65, 5.06, 0.21], [9.89, 10.58, 8.18], [0.13, 9.59, 2.21], [10.37, 7.71, 0.0], [8.16, 6.15, 1.5], [9.31, 4.47, 5.23]]}}, "density": {"method": "The volume that VASP's r²SCAN+rVV10 gave after the learned potential's quench.", "known_error": "It was 4% from the measured density (root mean square) in 45 oxide glasses and dense films.", "g_per_cm3": 2.47}, "thermal_conductivity": {"method": "Calculated by the harmonic theory of Allen and Feldman, in r²SCAN+rVV10 without spin, by our plane-wave PAW DFT code. That relaxed the cell's atoms again at its volume, to 0.003 eV/Å, and found its force constants by perturbation theory, at 500 eV and Γ. They were interpolated to 4×4×4 wavevectors, with the long-ranged forces of the Born charges. A mode's diffusivity sums its couplings to the others by the heat flux, and we gave that sum's delta function a Gaussian's standard deviation of 1.5 meV, which is four spacings of the lower half of the modes. The modes have Bose–Einstein statistics, and the structure is frozen at every temperature. Anharmonicity, the long free paths of sound waves, any electrons' heat and a film's interfaces are left out.", "known_error": "It usually reads low, and it failed its check on films. For about 55 bulk oxide glasses at room temperature, it gave a median 0.8 of the measured value, and 0.65 to 1.1 for eight in ten. About a quarter of those were measured as diffusivities, which we multiplied by our own heat capacities. For 19 oxide and nitride films the median was 0.8 too, but that range was 0.5 to 1.6, and it predicted the changes between one laboratory's films no better than assuming none. In–Zn and In–Ga–Zn oxides read 0.45 to 0.75, and no oxide of Hf or Zr could be checked. Other temperatures are nearly unchecked, and the cold values can be much lower still, as Si₃N₄'s was at 100 K.", "at_300_k_w_per_m_k": 0.949, "along_x_y_and_z_at_300_k_w_per_m_k": [0.985, 0.938, 0.926], "by_temperature_w_per_m_k": {"100 K": 0.444, "150 K": 0.635, "200 K": 0.773, "250 K": 0.874, "300 K": 0.949, "400 K": 1.05, "500 K": 1.12, "600 K": 1.16}}, "dielectric_response": {"method": "Perturbation theory in r²SCAN+rVV10 by our DFT code, on a shifted 2×2×2 mesh, with the ions' part from the harmonic modes at Γ. One soft mode can dominate that part in a cell.", "known_error": "These weren't themselves checked against measurements. In 356 oxide cells both constants were a median 2% above those of a method in VASP, whose static constant erred by about 25% against measured oxides. That one was 1.6 to 1.8 times too high for five of nine films with much La or Zr, and only 0.4 to 0.6 of the four highest measured constants, those of Nb₂O₅, SrTa₂O₆, LaLuO₃ and a bismuth borate.", "electronic_dielectric_constant": 2.31, "static_dielectric_constant": 4.85, "mean_born_charges_e": {"Al": 2.71, "O": -1.64, "P": 3.51, "Si": 3.21}}, "run_times": ["r²SCAN+rVV10 relaxation, perturbation theory with a field and Allen–Feldman sums in our DFT code (103 atoms): 514 s on 16 vCPUs (AMD EPYC)."]}